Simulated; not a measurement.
{"formula": "UB12", "space_group": "Fm-3m", "property": "plasma frequency and Fermi velocity", "method": {"name": "r²SCAN", "program": "The DFT code and BoltzTraP2 26.3.1", "known_error": "In our tests on 28 metals, its plasma frequencies missed the measured ones by 13% in the median and were mostly too high, most of all in the magnets Fe and FeSn, at 1.7 and 2.6 times the measured."}, "notes": ["BoltzTraP2 interpolated the bands from 728 irreducible k-points. The sums over the Fermi surface are at 300 K, without spin–orbit coupling. The plasma frequency is Drude's, unscreened. All electrons are taken to have one mean free path λ, which isn't calculated. Correlations that make electrons heavier are left out.", "In reality an actinide's 5f bands are much changed by spin–orbit coupling and by correlation, which are left out, so these figures are only a rough guide wherever those bands reach the Fermi level.", "These are the figures of the magnetic order that is given, and can change much with that order.", "The remaining notes are on the crystal's structure and ground state.", "A partly filled 5f shell has several states in r²SCAN, and a calculation can end in one that is up to 0.1 eV per atom above the lowest, with another gap and another ranking of the magnetic orders. In our tests, r²SCAN's volumes for metals with moments on uranium ran from 4% too small to 7% too large.", "DFT can miss strong correlation in the 5f bands of uranium, so the real states at the Fermi level may be quite different."], "caution": "The crystal's structure or ground state is in some doubt; see the notes after the results.", "structure": {"cell": {"a": 7.449}, "sites": [["U", "4a", 0, 0, 0], ["B", "48i", 0.5, 0.1696, 0.1696]], "relaxed_in": "r²SCAN", "starting_structure": "a measured one from the Crystallography Open Database"}, "values": {"plasma_frequency_eV": 2.66, "rms_fermi_velocity_1e5_m_per_s": 3.01, "resistivity_times_mean_free_path_1e-16_ohm_m2": 22.2}, "ground_state": {"method": "r²SCAN", "program": "dft", "energy_above_hull_meV_per_atom": 0, "magnetic_order": "antiferromagnetic"}, "notes_on_the_results": {"notes": ["The remaining notes are on the crystal's structure and ground state.", "The ground state's moments on uranium are the spins alone, without the orbital moments that spin–orbit coupling brings. The real moments on uranium, and their order, may be quite different, and in many such metals they vanish.", "Only some starts reach its moments, and DFT often gives such a metal moments that the real one lacks, so this one's may not be real.", "Spin–orbit coupling takes the ground state's density of states at the Fermi level from 0.24 to 0.30 per eV per atom.", "Spin–orbit coupling takes the ground state's largest spin moment from 0.92 to 0.44 μB."]}, "run_times": {"this_property": ["r²SCAN single point with band energies, 7 runs (26 atoms, 512 k-points, spin-polarised): from 30 s (bands at 132 k-points) to 65 s (bands at 728 k-points) on 16 vCPUs (AMD EPYC), summing to 4.9 min.", "BoltzTraP2, band interpolation and Boltzmann transport, 4 runs (26 atoms, 10 bands): from 5 s (132 irreducible k-points) to 7 s (728 irreducible k-points) on 4 vCPUs (AMD EPYC), summing to 24 s.", "Together these used 80 vCPU-minutes."]}}